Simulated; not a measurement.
{"title": "Diffusion of Hf through Ti₂N, by Ti vacancies", "series": ["Guests in Ti₂N, on the Ti site", "Hf in conducting nitrides, on a metal's site"], "method": "Plane-wave PAW DFT in our DFT code, in a neutral periodic cell of the ideal crystal, of fixed size, at 0 K, with no zero-point energy or spin–orbit coupling. The learned potential PET-MAD-S 1.6 proposed starting structures, and gives none of the values. r²SCAN relaxed them with quicker settings: a 2×2×2 k-mesh, a smearing of 0.2 eV, coarser grids, larger cores for a host's late metals, and plane waves that fade out around 390 eV. r²SCAN's energies are single points at those structures, on a 6×6×6 mesh (interpolated from a coarser one) with that cutoff at 510 eV and a search for lower electronic and magnetic states, and are extrapolated from a smearing of 0.1 eV to none. PBEsol, RPBE and optB86b-vdW gave single points on the coarse mesh, with spin only where r²SCAN has moments and with those structures stretched to each one's own lattice, and take r²SCAN's correction for the mesh.", "search": "The potential found 16 forms and tried 78 paths between them. r²SCAN then made 16 relaxations, screened the saddles that could matter by single points, and made 8 climbing-image elastic bands, from bent starts. No saddle's vibrations were calculated. The search allows one vacancy, within 5.2 Å of the guest, and at most one host atom on a wrong site, so it leaves out clusters of vacancies. This is diffusion through the perfect lattice, while in a real film grain boundaries are often much faster.", "definitions": "The migration barrier is the highest saddle of the lowest path found on which the guest can travel without end, over the defect's lowest form. The pair has to travel as a whole, so the vacancy must also get round the guest, or leave it and come back. A binding energy is positive where the two attract. The activation energies are the highest saddle over the lone guest on its site, with and without the cost of making the vacancy, and hold at low temperature while few guests are paired. But where a vacancy costs less than the binding energy, most guests on these sites are paired in equilibrium, so the one with equilibrium vacancies counts from the pair, and equals the migration barrier. Clusters aren't allowed for. A guest that prefers another sort of site has to pay that difference too. A removed host atom goes to a reservoir at either of two limits. Each is where the host meets that pure element (hexagonal close-packed Ti; N₂ gas) or, if that comes first, where the other element's vacancies cost nothing. Each method has its own limits, which are named as in r²SCAN. These are outer bounds, which ignore antisites, the host's other compounds and any that the guest would form. A relaxation volume is by how much the defect would swell the crystal at a fixed shape (which the bulk modulus also assumes), and directions are on the conventional cell's three axes.", "known_errors": "Against measurements, the main method's activation energies with equilibrium vacancies, taken at a pure element's chemical potential or midway between the two and not at these records' narrower limits, were 51% off on average (2.25 eV, and at worst 101% too high, for Mo in MoSi₂) for 10 cases in TiC, ZrC, NbC, NiAl, MoSi₂, TiSi₂, CoSi₂ and TiN, and 9 were too high. That misses our mark for the values. The other functionals erred alike. The cell's size and the search's limits explain a part. The rest, which wasn't tested, is probably that real samples are off stoichiometry, and diffuse by clusters of defects or along boundaries. So diffusion in a real film may be many decades faster. The barrier wasn't checked apart from the other terms. In tests, a final mesh 1.6 times as dense moved 9 barriers by 0.01 eV on average (0.4% of their size, and 0.03 eV at most), and 21 vacancies' formation energies by 0.03 eV on average (1.4% of their size, and 0.13 eV at most). Cells of twice the size moved 14 barriers by 0.09 eV on average (3.0% of their size, and 0.39 eV at most), and 12 vacancies' formation energies by 0.07 eV on average (2.3% of their size, and 0.29 eV at most). VASP in our DFT code's place moved 7 barriers by 0.01 eV on average (0.3% of their size, and 0.02 eV at most), and 4 vacancies' formation energies by 0.01 eV on average (0.3% of their size, and 0.02 eV at most). The search can miss a lower path or form. Of 53 routes that a test searched again, twice as hard and with other potentials, 4 ended with a saddle or a resting form over 0.1 eV lower, and 2 with one that much higher, by up to 23% of the barrier. Binding energies are less sure in proportion. The denser mesh moved 7 of them by 0.03 eV on average (9% of their size, and 0.06 eV at most), and the larger cells moved 10 by 0.04 eV (10%, and 0.14 eV at most).", "host": {"name": "Ti₂N", "structure": "anti-rutile", "space_group": "P4_2/mnm (136)", "r²SCAN lattice constants, Å": [4.935, 4.935, 3.023], "r²SCAN bulk modulus, GPa": 217, "supercell": "96 sites, at least 11.57 Å from their images", "formation energy, eV per atom": {"r²SCAN": -1.47, "PBEsol": -1.47, "RPBE": -1.18, "optB86b-vdW": -1.45}, "r²SCAN chemical potentials, in eV from the pure elements'": {"Ti-rich": {"Ti": 0.0, "N": -4.4}, "N-rich": {"Ti": -2.2, "N": 0.0}}}, "values": {"migration barrier, eV": {"r²SCAN": 2.45, "PBEsol": 2.4, "RPBE": 2.28, "optB86b-vdW": 2.31}, "vacancy's formation energy, eV": {"against pure Ti": {"r²SCAN": 3.86, "PBEsol": 4.1, "RPBE": 3.46, "optB86b-vdW": 3.94}, "Ti-rich": {"r²SCAN": 3.86, "PBEsol": 4.1, "RPBE": 3.46, "optB86b-vdW": 3.94}, "N-rich": {"r²SCAN": 1.66, "PBEsol": 1.89, "RPBE": 1.69, "optB86b-vdW": 1.76}}, "activation energy with equilibrium vacancies, eV": {"Ti-rich": {"r²SCAN": 6.14, "PBEsol": 6.33, "RPBE": 5.58, "optB86b-vdW": 6.08}, "N-rich": {"r²SCAN": 3.94, "PBEsol": 4.12, "RPBE": 3.8, "optB86b-vdW": 3.91}}, "binding energy of the lowest pair, eV": {"r²SCAN": 0.17, "PBEsol": 0.17, "RPBE": 0.17, "optB86b-vdW": 0.17}, "activation energy at a fixed concentration of vacancies, eV": {"r²SCAN": 2.28, "PBEsol": 2.23, "RPBE": 2.11, "optB86b-vdW": 2.14}, "r²SCAN binding energy of a pair 4.66 Å apart, partly with the quicker settings, eV": 0.01, "the path's highest hop that moves the guest": {"in which": "the guest moves 2.77 Å", "its top over the lowest pair, eV": {"r²SCAN": 2.38, "PBEsol": 2.27, "RPBE": 2.23, "optB86b-vdW": 2.2}}, "directions": "That barrier is for travel along [0 0 1] or any equivalent. A vacancy that goes further than 5.2 Å from the guest wasn't tried, and might open more directions at that barrier.", "migration barrier in all three dimensions (an upper bound), eV": {"r²SCAN": 2.48, "PBEsol": 2.43, "RPBE": 2.31, "optB86b-vdW": 2.34}, "agreement": "r²SCAN, PBEsol, RPBE and optB86b-vdW put the migration barrier from 2.28 to 2.45 eV, a spread of 7% of r²SCAN's value."}, "rates": {"about": "Each is log₁₀ of a rate in s⁻¹, as ν exp(−E/kT) with that functional's energy. ν is 5.5 THz, the frequency in a sine-shaped well of the limiting hop's r²SCAN height, length and mass. That leaves out the entropy and the number of equivalent hops, which can add two or more decades, and an error of 0.1 eV is 0.75 decades at 400 °C.", "one pair's passages over the highest saddle": {"100 °C": {"r²SCAN": -20.4, "PBEsol": -19.7, "RPBE": -18.1, "optB86b-vdW": -18.5}, "400 °C": {"r²SCAN": -5.6, "PBEsol": -5.3, "RPBE": -4.3, "optB86b-vdW": -4.6}, "800 °C": {"r²SCAN": 1.2, "PBEsol": 1.5, "RPBE": 2.0, "optB86b-vdW": 1.9}}}, "the lowest form, in r²SCAN": {"form": "The guest is on a site of Ti, 0.06 Å from its centre. Empty site: Ti (2.8 Å from the guest).", "guest's nearest atoms' distances, Å": {"N": [2.13, 2.13, 2.18]}, "guest's moment, μB": 0.0, "relaxation volume, Å³": 2.0, "atoms around the guest (x y z from it, Å)": "N 1.00 1.00 1.59; N 1.00 1.00 -1.59; N -1.54 -1.54 0.00; Ti 2.45 -0.45 -1.54; Ti 2.45 -0.45 1.54; Ti -0.45 2.45 -1.54; Ti -0.45 2.45 1.54; Ti -0.53 -2.54 1.52; Ti -2.54 -0.53 1.52; Ti -0.53 -2.54 -1.52; Ti -2.54 -0.53 -1.52; Ti -0.06 -0.06 -3.08; Ti -0.06 -0.06 3.08"}, "the highest saddle, in r²SCAN": {"on a hop in which": "an atom of Ti moves 2.82 Å", "that atom's nearest atoms' distances, Å": {"N": [1.95, 2.24]}, "guest's nearest atoms' distances, Å": {"N": [2.1, 2.16, 2.17]}, "guest's moment, μB": 0.0, "relaxation volume, Å³": 2.9, "atoms around the guest (x y z from it, Å)": "N 1.08 1.00 1.50; N 1.11 0.96 -1.59; N -1.45 -1.61 -0.06; Ti 2.13 1.93 -0.03; Ti -0.37 2.41 -1.63; Ti 0.07 -0.08 2.95; Ti -2.47 -0.65 1.47; Ti -2.43 -0.59 -1.59; Ti -0.40 -2.57 1.46; Ti 2.58 -0.54 1.46; Ti -0.39 -2.55 -1.56; Ti 2.55 -0.53 -1.58; Ti 0.08 -0.10 -3.09; Ti -2.84 1.86 -0.06"}, "path": {"about": "Energies here are r²SCAN's with the quicker settings, over form A, which is the lowest with the final ones. These hops can be repeated without end, and each round advances the guest by 3.02 Å along [0 0 1] on average.", "forms": {"A": {"energy, eV": 0.0, "form": "The guest is on a site of Ti, 0.06 Å from its centre. Empty site: Ti (2.8 Å from the guest)."}, "B": {"energy, eV": 0.05, "form": "The guest is on a site of Ti, 0.09 Å from its centre. Empty site: Ti (2.8 Å from the guest)."}, "C": {"energy, eV": 0.12, "form": "The guest is on a site of Ti, 0.05 Å from its centre. Empty site: Ti (4.9 Å from the guest)."}, "D": {"energy, eV": 0.06, "form": "The guest is on a site of Ti, 0.09 Å from its centre. Empty site: Ti (2.9 Å from the guest)."}, "E": {"energy, eV": 0.18, "form": "The guest is on a site of Ti, 0.04 Å from its centre. Empty site: Ti (5.0 Å from the guest)."}}, "hops": [{"from": "B", "to": "C", "in which": "an atom of Ti moves 2.84 Å", "top, eV": 2.35}, {"from": "C", "to": "B", "in which": "an atom of Ti moves 2.84 Å", "top, eV": 2.35}, {"from": "B", "to": "D", "in which": "the guest moves 2.77 Å", "top, eV": 2.35}, {"from": "D", "to": "E", "in which": "an atom of Ti moves 2.82 Å", "top, eV": 2.43}, {"from": "E", "to": "D", "in which": "an atom of Ti moves 2.82 Å", "top, eV": 2.43}, {"from": "D", "to": "B", "in which": "the guest moves 2.77 Å", "top, eV": 2.35}]}, "run_times": ["r²SCAN relaxation of the perfect supercell, in our DFT code (96 atoms): 59 s on 16 vCPUs (AMD EPYC).", "r²SCAN single points at the full cutoff, on the fine mesh with a search for lower electronic states, and on the coarse mesh, in our DFT code, 2 runs (95 to 96 atoms): 547 to 1,086 s each on 16 vCPUs (AMD EPYC, Intel Xeon).", "single points in PBEsol, RPBE, optB86b-vdW, in our DFT code, 2 runs (95 to 96 atoms): 85 to 91 s each on 8 vCPUs (AMD EPYC).", "relaxations of a reference crystal or molecule in each functional, in our DFT code, 8 runs (2 to 6 atoms): 7 to 43 s each on 8 vCPUs (AMD EPYC).", "a search for forms and paths with the learned potential PET-MAD-S 1.6, which only proposes structures (95 atoms): 1,105 s on 8 vCPUs (AMD EPYC).", "a stretch of the search for the lowest path, which is many r²SCAN relaxations and elastic bands, in our DFT code (95 atoms): 167 s on one H100.", "r²SCAN single points at the full cutoff, on the fine mesh with a search for lower electronic states, and on the coarse mesh, in our DFT code, 9 runs (95 to 96 atoms): 29 to 48 s each on one H100.", "single points in PBEsol, RPBE, optB86b-vdW, in our DFT code, 2 runs (95 to 96 atoms): 10 to 46 s each on one H100.", "a search for single sites' forms with the learned potential PET-MAD-S 1.6, which only proposes structures, 2 runs (95 to 96 atoms): 115 to 418 s each on 4 vCPUs (AMD EPYC).", "r²SCAN relaxations of one site, in our DFT code, 2 runs (95 to 96 atoms): 47 to 261 s each on 8 vCPUs (AMD EPYC)."]}